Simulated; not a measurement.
{"formula": "BaMgAl", "space_group": "I4/mmm", "property": "plasma frequency and Fermi velocity", "method": {"name": "r²SCAN", "program": "The DFT code and BoltzTraP2 26.3.1", "known_error": "In our tests on 28 metals, its plasma frequencies missed the measured ones by 13% in the median and were mostly too high, most of all in the magnets Fe and FeSn, at 1.7 and 2.6 times the measured."}, "notes": ["BoltzTraP2 interpolated the bands from 712 irreducible k-points. The sums over the Fermi surface are at 300 K, without spin–orbit coupling. The plasma frequency is Drude's, unscreened. All electrons are taken to have one mean free path λ, which isn't calculated. Correlations that make electrons heavier are left out."], "values": {"plasma_frequency_eV": 3.0, "rms_fermi_velocity_1e5_m_per_s": 4.33, "resistivity_times_mean_free_path_1e-16_ohm_m2": 25.7, "lowest_plasma_frequency_eV": 1.2, "highest_plasma_frequency_eV": 3.58, "resistivity_times_mean_free_path_along_best_axis_1e-16_ohm_m2": 18.2, "resistivity_times_mean_free_path_along_worst_axis_1e-16_ohm_m2": 144}, "structure": {"cell": {"a": 4.871, "c": 16.195}, "sites": [["Ba", "4e", 0, 0, 0.174], ["Mg", "4c", 0, 0.5, 0], ["Al", "4e", 0, 0, 0.4043]], "relaxed_in": "r²SCAN", "starting_structure": "a calculated one from the Alexandria database"}, "ground_state": {"method": "r²SCAN", "program": "dft", "energy_above_hull_meV_per_atom": 48, "magnetic_order": "none"}, "notes_on_the_results": {"notes": ["The plasma frequency is 3.58 eV in the ab plane and 1.20 along c, with a root mean square of 3.00. On their own k-mesh, these sums have 0.59 states per eV and atom at the Fermi level.", "The resistivity times λ is 18.2 × 10⁻¹⁶ Ω m² in the ab plane and 144 along c, with a harmonic mean of 25.7."]}, "run_times": {"this_property": ["r²SCAN single point with band energies, 2 runs (6 atoms, 243 k-points): 9 s (bands at 46 k-points) and 9 s (bands at 108 k-points) on 4 vCPUs (AMD EPYC).", "r²SCAN single point with band energies, 5 runs (6 atoms, 243 k-points): from 6 s (bands at 264 k-points) to 9 s (bands at 320 k-points) on 16 vCPUs (AMD EPYC), summing to 41 s.", "BoltzTraP2, band interpolation and Boltzmann transport, 4 runs (6 atoms, 4 bands): from 3 s (46 irreducible k-points) to 6 s (712 irreducible k-points) on 4 vCPUs (AMD EPYC), summing to 16 s.", "Together these used 13 vCPU-minutes."]}}